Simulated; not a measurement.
{"property": "capture of carriers at a defect's level", "host": "wurtzite GaN", "formula": "GaN", "space_group": "P6_3mc", "defect": "Ca on a site of Ga next to Sc on a site of Ga", "symbol": "Ca_Ga–Sc_Ga", "level": "(+1/0)", "series": ["Capture at the levels of Ca_Ga–Sc_Ga in wurtzite GaN", "Capture at the (+1/0) level of Ca_Ga in wurtzite GaN, alone and with a neighbouring defect", "Capture at the (+1/0) level of Sc_Ga in wurtzite GaN, alone and with a neighbouring defect"], "method": "Every value is calculated by DFT, and not measured, in our plane-wave PAW DFT code. Each is under its method's name: the screened hybrid HSE06; DD-r²SCAN, which is r²SCAN with a share of 1/ε∞ = 0.184 of unscreened exact exchange; the middle-range hybrid HISS; or plain r²SCAN, whose gap is too narrow. The cell has 156 sites, on r²SCAN's lattice, with one mean-value k-point and smooth cutoffs centred on 480 eV (HSE06 and HISS) and 510 eV (DD-r²SCAN and r²SCAN). Each charge's start came from a search of many sites, shapes and spins in r²SCAN and HSE06, on an earlier build. HSE06 relaxed those starts. To find two states that a downhill path joins, one charge's structure is then given the other charge and relaxed. Each method relaxed both states at those spins, and followed each along the line through the minima, with closed shells kept unpolarised. Lower electronic states were searched for at both minima's structures, and not at the other points. The points take a looser SCF tolerance than the default, which moved a test's energy by under 0.2 meV. Where the carrier leaves its orbital on the defect, the difference of the two curves is extended as a straight line. Levels have Kumagai and Oba's correction (Phys. Rev. B 89, 195205), and count from that method's own band edges. The ions beyond the cell are added, as a second vibration that a point charge displaces, to the relaxation energies, Huang–Rhys factors, light, barriers and cross-sections. Cross-sections follow Alkauskas, Yan and Van de Walle (Phys. Rev. B 90, 075202), on each method's anharmonic curves. All take HSE06's electron–phonon coupling with the bands within 26 meV of the edge, uncorrected for the cell's charge, and a point charge's Sommerfeld factor at HSE06's harmonic mean mass. That analysis is by our own code. There is no spin–orbit coupling, dispersion term, vibrational entropy or narrowing of the gap by vibrations.", "lab_check": {"result": "This kind missed most of the marks that were set before it was compared with measurements. Only its levels passed. The figures are HSE06's, mostly for Si, Ge and GaN, and no gate oxide or silicon nitride was checked.", "levels": "Passed in HSE06 and DD-r²SCAN, and missed in the other two. 55 of 57 were found, and missed by 0.13 eV on average (10% of the gap), and by up to 0.67. DD-r²SCAN's missed by 0.13, HISS's by 0.18 and r²SCAN's by 0.28. Differences within a host missed by 0.14 eV, which is 90% of their mean size, though those over 0.2 eV had the right sign in 93% of pairs. The only three in oxides (Ga₂O₃ and ZnO) were all about 0.4 eV too shallow (34 to 71% of their depth). HSE06's gaps of GaN and AlN are 8% too narrow, and the other hybrids' 5 to 16% too wide. Oxides' gaps may be further off.", "relaxation_energies": "Missed. 20 were too large by 0.17 eV on average (53% of the measured mean), as an offset and not a factor, and the other hybrids' were larger still. In GaN about 0.07 eV of that comes from how the measured ones are defined. Changes within a host were good to 28%, and those over 0.1 eV had the right sign in 96% of pairs. Ten phonon energies were 37% too low, largely as they leave out the ions beyond the cell.", "light": "Missed. All 16 energies were too low, by 0.45 eV on average (17%; DD-r²SCAN's missed by 12% and HISS's by 11%) and by up to 1.3 in ZnO, though changes over 0.2 eV within a host all had the right sign. Ten widths in GaN were within 11% on average, but their order was unreliable.", "cross_sections": "Missed badly. 30 of 44 got a value. The 16 that release under three times their relaxation energy were off by a median factor of 10, and by up to 10⁵. The other 14 were off by a median factor of about 6,000, and by up to 10¹⁰ or more, nearly all too low, as were all 7 at attractive centres.", "barriers": "Missed. The cross-sections' own had a value for only 11, which missed by 0.02 eV on average, or as much as their size. Of the 16 classical barriers on the curves, 8 were under 0.1 eV, and the rest were 0.12 to 2.3 eV. So a high barrier or a small cross-section here doesn't show that the real capture is slow."}, "known_error": "A random sample, of 69 levels of 25 defects, was repeated in HSE06 in a cell about twice as large, at one k-point. In gaps over 2 eV the levels moved by 0.3% of the gap on average, the relaxation energies by 1.5% of their mean and the barriers by 5% of theirs. In narrower gaps those were 1.3%, 7% and 27%, the last mostly in a few cases. Cross-sections typically moved under twofold, but at worst by over 10⁵ (in Ge). By the later, fuller set of those repeats, about one in nine distances between the minima, and one in seven Huang–Rhys factors, moved by 10% or more. Searching 26 crossings in all coordinates changed their barriers by about 20% of their mean, and lowered 5 by over 0.1 eV. In a small cell, VASP's HSE06 repeated 172 sums of the two relaxation energies to 0.3% of their mean in the wider gaps, and to 0.5% in the narrower. In one more it ended in another electronic state, and was 55% higher. A barrier that rests on an extended curve is rough. Searching 61 defects again, with three times the random moves, found a lower state at 7 of their 183 stable charges (4%).", "definitions": "Q is the mass-weighted distance along the straight line from the higher charge's minimum (x = 0) to the lower's (x = 1). A charge's relaxation energy is its energy at the other's structure above its own minimum. Its phonon energy is from the cell's curvature along Q about that minimum, and its Huang–Rhys factor counts the phonons in its relaxation. A barrier on the curves is the least classical energy at which the two states meet, with the carrier at its band's edge. Tunnelling or a crossing off the line can make a real activation energy far lower, and a repulsive centre's field adds to it. Marcus's is (released − λ)²/4λ, for the mean relaxation energy λ, where the two are within twofold. A capture is inverted if it releases more than the final charge's relaxation energy. Light's energies are vertical ones, between the level and that band's edge. They're given where they lie in the gap and both charges keep the carrier on the defect, and don't show that it glows. A width is at half height, for a Gaussian. It takes one vibration along the line for all those in the cell, and so is narrower than they would give wherever soft and stiff ones both take part. A cross-section is for direct capture by many phonons alone, into one final structure, and is the coefficient over √(3kT/m), with the density-of-states mass. It leaves out capture through excited or hydrogen-like states, other vibrations, Auger capture and light, so a real one can be far larger. The carrier is taken to be in its band, though many oxides trap holes by themselves. A host's atom between the sites, with an empty site beside it, has sometimes just swung aside by about 1 Å, with its bonds whole. A small v is a vacancy.", "notes_with_values_in_HSE06_unless_they_name_another_method": ["Some of these results are doubtful; see the notes after them."], "band_gap_eV": {"HSE06": 3.21, "DD-r²SCAN": 3.69, "HISS": 4.06, "r²SCAN": 2.36}, "level_above_valence_band_eV": {"HSE06": 0.07, "DD-r²SCAN": 0.35, "HISS": 0.4, "r²SCAN": -0.19}, "distance_between_the_minima_u½Å": {"HSE06": 1.87, "DD-r²SCAN": 1.94, "HISS": 2.02, "r²SCAN": 0.72}, "longest_move_of_an_atom_Å": {"HSE06": 0.14, "DD-r²SCAN": 0.14, "HISS": 0.13, "r²SCAN": 0.05}, "part_of_each_relaxation_energy_from_ions_beyond_the_cell_eV": 0.14, "states": [{"charge": 1, "net_spin_μB": 2, "structure_in_HSE06": "One Ca lies on a 4-fold site of Ga, with 5 N at 2.20 to 2.92 Å. One Sc lies on a 4-fold site of Ga, with 4 N at 2.02 to 2.08 Å. Those two atoms are 3.37 Å apart.", "relaxation_is_a_rough_one_from_an_extended_curve_in": "HSE06 and DD-r²SCAN", "relaxation_energy_eV": {"HSE06": 0.5, "DD-r²SCAN": 0.54, "HISS": 0.69, "r²SCAN": 0.16}, "phonon_energy_meV": {"HSE06": 30, "DD-r²SCAN": 32, "HISS": 33, "r²SCAN": 16}, "Huang_Rhys_factor": {"HSE06": 13.0, "DD-r²SCAN": 14.0, "HISS": 18.0, "r²SCAN": 2.5}}, {"charge": 0, "net_spin_μB": 1, "structure_in_HSE06": "One Ca lies on a 4-fold site of Ga, with 4 N at 2.19 to 2.25 Å. One Sc lies on a 4-fold site of Ga, with 4 N at 2.00 to 2.07 Å. Those two atoms are 3.34 Å apart.", "relaxation_energy_eV": {"HSE06": 0.55, "DD-r²SCAN": 0.64, "HISS": 0.75, "r²SCAN": 0.17}, "phonon_energy_meV": {"HSE06": 34, "DD-r²SCAN": 35, "HISS": 36, "r²SCAN": 24}, "Huang_Rhys_factor": {"HSE06": 14.0, "DD-r²SCAN": 16.0, "HISS": 18.0, "r²SCAN": 2.9}}], "electron_capture": {"reaction": "Ca_Ga–Sc_Ga(+1) + e⁻ → Ca_Ga–Sc_Ga(0)", "centre": "attractive", "energy_released_eV": {"HSE06": 3.14, "DD-r²SCAN": 3.34, "HISS": 3.66, "r²SCAN": 2.55}, "barrier_rests_on_an_extended_curve_in": "HSE06, DD-r²SCAN, HISS and r²SCAN", "barrier_on_the_curves_eV": {"HSE06": "over 2.5", "DD-r²SCAN": "over 2.5", "HISS": "over 2.5", "r²SCAN": "over 2.5"}, "Marcus's_barrier_eV": {"HSE06": "over 2.5", "DD-r²SCAN": "over 2.5", "HISS": "over 2.5", "r²SCAN": "over 2.5"}, "emitted_light_eV": {"HSE06": 2.59, "DD-r²SCAN": 2.7, "HISS": 2.91}, "its_width_at_0_K_eV": {"DD-r²SCAN": 0.39, "HISS": 0.43}, "doubts_on_the_cross_section": "In HSE06 the capture releases over three times its relaxation energy, where one vibration gives far too little, and other routes usually take over. The coupling along the line is very weak, as it is where symmetry forbids it, so other vibrations, or a band just past the edge, may carry the capture. The coupling was taken at a minimum beyond the stretch over which the curves follow one orbital, so it may be another orbital's. An attractive centre often captures much faster through its hydrogen-like states.", "direct_multiphonon_cross_section_at_300_K_cm²": {"HSE06": "under 1e-24", "DD-r²SCAN": "under 1e-24", "HISS": "under 1e-24", "r²SCAN": "under 1e-24"}, "in_HSE06": {"coupling_eV_per_u½Å": 0.0008, "coupling_taken_at": "Ca_Ga–Sc_Ga(+1)", "Sommerfeld_factor_at_300_K": 7.4}}, "hole_capture": {"reaction": "Ca_Ga–Sc_Ga(0) + h⁺ → Ca_Ga–Sc_Ga(+1)", "centre": "neutral", "energy_released_eV": {"HSE06": 0.07, "DD-r²SCAN": 0.35, "HISS": 0.4, "r²SCAN": -0.19}, "barrier_rests_on_an_extended_curve_in": "HSE06, DD-r²SCAN and r²SCAN", "barrier_on_the_curves_eV": {"DD-r²SCAN": 0.02, "HISS": 0.03}, "Marcus's_barrier_eV": {"HSE06": 0.1, "DD-r²SCAN": 0.02, "HISS": 0.04, "r²SCAN": 0.19}, "absorbed_light_that_frees_the_carrier_eV": {"HSE06": 0.62, "DD-r²SCAN": 0.99, "HISS": 1.15}, "doubts_on_the_cross_section": "The coupling was taken at a minimum beyond the stretch over which the curves follow one orbital, so it may be another orbital's.", "direct_multiphonon_cross_section_at_300_K_cm²": {"HSE06": 2.2e-16, "DD-r²SCAN": 7.7e-15, "HISS": 3.8e-15, "r²SCAN": 2e-18}, "its_range_among_the_hybrids_in_decades": 1.5, "in_HSE06": {"coupling_eV_per_u½Å": 0.034, "coupling_taken_at": "Ca_Ga–Sc_Ga(+1)", "Sommerfeld_factor_at_300_K": 1.0, "coefficient_at_300_K_cm³_per_s": 2.2e-09, "cross_section_cm²": {"150 K": 5.9e-17, "450 K": 4e-16}, "its_activation_energy_near_300_K_eV": 0.04}}, "agreement_between_methods": {"the_level_lies": {"in the gap's lower half": "HSE06, DD-r²SCAN and HISS", "outside the gap": "r²SCAN"}, "the_lower_barrier_on_the_curves_is": {"the hole's": "HSE06, DD-r²SCAN, HISS and r²SCAN"}, "the_electron's_capture_is": {"inverted": "HSE06, DD-r²SCAN, HISS and r²SCAN"}, "the_hole's_capture_is": {"not inverted": "HSE06, DD-r²SCAN, HISS and r²SCAN"}, "range_of_λ_among_the_hybrids_as_percent_of_its_mean": 32}, "atoms_in_HSE06": {"orbital_that_takes_the_carrier": "By Löwdin's projections at x = 0.5 and one k-point, which can make like atoms differ, it has 53% on N7 (mostly p), 6% on N10 (mostly p) and 6% on N9 (mostly p), and 7% on the half of the atoms that is furthest from the defect.", "bonds_and_near_distances_that_change_most_Å_from_+1_to_0": ["Ga1–N7 1.987 → 1.898", "N8–Ca1 2.924 → 2.995", "Ga3–N7 1.959 → 1.889", "N7–Ga2 1.961 → 1.891", "N7–Ca1 2.253 → 2.194", "N8–Ga1 1.951 → 1.991"], "columns": "atom | place at x = 0, in Å from the defect's middle | move to x = 1, in Å | moments at x = 0 and 1, in μB | Bader charges likewise", "nearest_atoms": ["Ca1 | -0.84 0.48 -1.38 | 0.05 0.05 0.05 | 0.13 0.06 | 1.48 1.46", "Sc1 | 0.84 -0.48 1.38 | 0.01 -0.01 0.01 | 0.00 0.00 | 1.95 1.94", "N1 | -0.85 0.49 0.85 | 0.02 0.00 0.06 | 0.01 0.00 | -1.78 -1.78", "N2 | 2.54 0.49 0.75 | 0.00 0.00 0.00 | 0.00 0.00 | -1.74 -1.74", "N3 | 0.84 -2.45 0.74 | 0.00 -0.01 0.00 | 0.00 0.00 | -1.74 -1.74", "N4 | 0.84 -0.48 3.46 | 0.00 0.00 0.01 | 0.00 0.00 | -1.74 -1.74", "N5 | 1.02 -0.59 -1.83 | 0.02 -0.01 -0.01 | 0.02 0.01 | -1.74 -1.75", "N6 | -0.75 2.67 -1.93 | 0.00 0.03 -0.01 | 0.67 0.67 | -1.32 -1.32", "N7 | -2.69 -0.68 -1.93 | 0.12 0.07 0.04 | 0.66 0.01 | -1.33 -1.74", "N8 | -0.75 0.43 -4.30 | 0.00 0.00 -0.02 | 0.02 0.01 | -1.69 -1.69", "Ga1 | -2.40 -0.52 -3.89 | -0.01 0.00 0.11 | 0.02 0.00 | 1.68 1.68", "Ga2 | -4.07 0.46 -1.13 | 0.07 -0.06 -0.05 | 0.02 0.00 | 1.68 1.68", "Ga3 | -2.37 -2.44 -1.14 | -0.01 0.09 -0.04 | 0.02 0.00 | 1.68 1.69", "N9 | -5.58 -0.50 -1.83 | -0.02 0.01 0.01 | 0.06 0.00 | -1.66 -1.69", "N10 | -3.97 -3.27 -1.82 | 0.00 -0.02 0.01 | 0.06 0.00 | -1.66 -1.69"]}, "curves_in_HSE06": {"columns": "x | Q in u½Å | the cell's energy in eV above its own minimum, of Ca_Ga–Sc_Ga(+1) | of Ca_Ga–Sc_Ga(0). Brackets mark a point that the curve leaves out, as one charge's electrons are changing their state there or before it, and a dash one that wasn't obtained.", "points": ["-2.60 | -4.85 | 2.571 | –", "-1.89 | -3.52 | 1.390 | –", "-1.23 | -2.30 | 0.599 | –", "-0.62 | -1.16 | 0.152 | (0.655)", "0.00 | 0.00 | 0.000 | (0.409)", "0.25 | 0.47 | 0.023 | 0.251", "0.50 | 0.93 | 0.087 | 0.115", "0.75 | 1.40 | (0.171) | 0.029", "1.00 | 1.87 | (0.226) | 0.000", "1.55 | 2.89 | (0.397) | 0.147", "2.10 | 3.92 | (0.849) | 0.607", "2.66 | 4.97 | (1.632) | 1.404", "3.25 | 6.07 | – | 2.601"]}, "host_crystal": {"primitive_cell_Å": ["3.1839 0.0000 0.0000", "-1.5920 2.7574 0.0000", "0.0000 0.0000 5.1846"], "supercell_matrix": [[3, -1, 1], [-2, -3, 2], [1, -2, -2]], "nearest_image_Å": 12.6, "means_over_directions_in_r²SCAN": {"optical_permittivity": 5.43, "static_permittivity": 9.95, "mean_longitudinal_optical_phonon_meV": 91}, "masses_of_one_band_and_valley_in_HSE06": {"electron": {"density_of_states": 0.2, "harmonic_mean": 0.2}, "hole": {"density_of_states": 1.4, "harmonic_mean": 0.51}}}, "notes_on_the_results": {"notes_with_values_in_HSE06_unless_they_name_another_method": ["In HSE06 the carrier changes its orbital on the defect between the minima. The curves keep to one orbital, so barriers beyond that change are less sure.", "In r²SCAN the level lies outside the gap, so one of the two charges would give up its carrier to a band.", "In r²SCAN the carrier's orbital reaches across much of the cell, so its values may depend on the cell's size."]}, "run_times": ["HSE06 relaxation and search for lower electronic states in our DFT code, 3 runs (156 atoms): 24 to 35 s each on one H100.", "HSE06 in our DFT code: both charges' relaxations, the points of both curves, and the searches for lower electronic states (156 atoms): 213 s on one H100.", "HSE06 relaxation of the perfect supercell, and band edges in the primitive cell, in our DFT code (156 atoms): 19 s on one H200.", "HSE06 electron–phonon couplings with the band edges in our DFT code (156 atoms): 88 s on one H100.", "DD-r²SCAN in our DFT code: both charges' relaxations, the points of both curves, and the searches for lower electronic states (156 atoms): 318 s on one H100.", "DD-r²SCAN relaxation of the perfect supercell, and band edges in the primitive cell, in our DFT code (156 atoms): 17 s on one H200.", "HISS in our DFT code: both charges' relaxations, the points of both curves, and the searches for lower electronic states (156 atoms): 277 s on one H100.", "HISS relaxation of the perfect supercell, and band edges in the primitive cell, in our DFT code (156 atoms): 28 s on one H200.", "r²SCAN in our DFT code: both charges' relaxations, the points of both curves, and the searches for lower electronic states (156 atoms): 1,498 s on 32 vCPUs (AMD EPYC 9755).", "r²SCAN relaxation of the perfect supercell, and band edges in the primitive cell, in our DFT code (156 atoms): 12 s on one H200."]}